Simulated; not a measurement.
{"formula": "Y7Ni5In6Ge3", "space_group": "P-6", "property": "relaxed structure and formation energy", "method": {"name": "r²SCAN", "program": "dft", "known_error": "On alloys and other crystals with few anions or none in our tests, it missed measured formation enthalpies by 0.05 eV per atom and volumes by 1.5% on average. Its competing phases and elements may have used any of our builds. Put on one zero, their energies agreed within 0.13 meV per atom in nine of ten, but about one magnetic run in fifty ended in another state."}, "notes": ["A learned potential took the relaxation's first steps, and DFT finished it. No distortion of lower symmetry was looked for, except any that an order of spins or orbitals brings, so the crystal may be unstable against one.", "The hull is built from a list of measured and predicted phases of these elements, in the same method. Most of those were relaxed by a learned potential and then loosely by DFT, which in a few left the potential's cell as it was.", "In our tests the cohesive energies of 22 transition metals missed by 0.4 eV per atom on average, and a compound carries its elements' errors in proportion.", "The states at the Fermi level are averaged over about 0.1 eV.", "A label such as Y1 counts that element's sites, in the structure's order.", "Our list of phases has no other structure of this formula, so none was compared."], "structure": {"cell": {"a": 11.198, "c": 3.995}, "sites": [["Y", "1a", 0, 0, 0], ["Y", "3j", 0.0766, 0.3745, 0], ["Y", "3j", 0.3768, 0.2881, 0], ["Ni", "1c", "1/3", "2/3", 0], ["Ni", "1e", "2/3", "1/3", 0], ["Ni", "3k", 0.2463, 0.0787, 0.5], ["In", "3k", 0.1581, 0.6403, 0.5], ["In", "3k", 0.5129, 0.1592, 0.5], ["Ge", "3k", 0.0733, 0.844, 0.5]], "relaxed_in": "r²SCAN", "before_relaxation": {"source": "a guess, made by putting other elements into another crystal's structure, and relaxing or resizing it with learned potentials", "space_group": "P-6", "cell": {"a": 11.17, "c": 4.044}, "sites": [["Y", "1a", 0, 0, 0], ["Y", "3j", 0.0786, 0.3758, 0], ["Y", "3j", 0.3778, 0.2902, 0], ["Ni", "1c", "1/3", "2/3", 0], ["Ni", "1e", "2/3", "1/3", 0], ["Ni", "3k", 0.2458, 0.0781, 0.5], ["In", "3k", 0.1585, 0.6395, 0.5], ["In", "3k", 0.5128, 0.1606, 0.5], ["Ge", "3k", 0.0733, 0.8432, 0.5]]}}, "values": {"formation_energy_eV_per_atom": -0.712, "energy_above_hull_meV_per_atom": 0, "cohesive_energy_eV_per_atom": 4.43, "band_gap_eV": 0.0, "states_at_fermi_level_per_eV_per_atom": 0.36, "unenhanced_sommerfeld_coefficient_mJ_per_K2_per_mol_of_atoms": 0.84, "density_g_per_cm3": 6.98, "volume_Å3_per_atom": 20.66, "magnetic_order": "none", "dimensions_of_bonding": 3, "is_polar": false, "nearest_neighbours_Å": {"Ni–Ge": 2.36, "Ni–In": 2.65, "Y–Ni": 2.86, "Y–Ge": 2.98}, "neighbours": {"Y1": "6 Ge at 3.02 Å and 6 Ni at 3.15 Å", "Y2": "3 Ni (2 at 2.89 and 1 at 3.09 Å), 2 Ge at 2.98 Å and 6 In (2 at 3.23, 2 at 3.31 and 2 at 3.39 Å)", "Y3": "3 Ni (2 at 2.86 and 1 at 3.02 Å), 2 Ge at 2.98 Å and 6 In (2 at 3.26, 2 at 3.34 and 2 at 3.37 Å)", "Ni1 and Ni2": "6 In at 2.71 to 2.72 Å and 3 Y at 3.02 to 3.09 Å", "Ni3": "2 Ge at 2.36 Å (113° apart), 1 In at 2.65 Å and 6 Y (2 at 2.86, 2 at 2.89 and 2 at 3.15 Å)", "In1": "2 Ni at 2.71 Å, 1 Ge at 2.88 Å, 3 In (2 at 3.17 and 1 at 3.39 Å) and 6 Y (2 at 3.31, 2 at 3.34 and 2 at 3.39 Å)", "In2": "3 Ni (1 at 2.65 and 2 at 2.72 Å), 3 In (2 at 3.20 and 1 at 3.39 Å) and 6 Y (2 at 3.23, 2 at 3.26 and 2 at 3.37 Å)", "Ge": "2 Ni at 2.36 Å (127° apart), 1 In at 2.88 Å and 6 Y (4 at 2.98 and 2 at 3.02 Å)"}, "shortest_distances_of_other_pairs_Å": {"Y–Y": 3.72, "Ge–Ge": 3.93, "Ni–Ni": 3.99}, "lowest_mixture_of_other_formulas": [{"formula": "YNiGe", "space_group": "Pnma", "share_of_atoms": 0.429, "formation_energy_eV_per_atom": -0.831, "structure_is_from": "the Materials Project"}, {"formula": "Y3Ni2In4", "space_group": "P-6", "share_of_atoms": 0.286, "formation_energy_eV_per_atom": -0.593, "structure_is_by_analogy": true}, {"formula": "Y3NiIn5", "space_group": "P-62m", "share_of_atoms": 0.286, "formation_energy_eV_per_atom": -0.604, "structure_is_by_analogy": true}], "energy_above_that_mixture_meV_per_atom": -13}, "notes_on_the_results": {"notes": ["The formation energy is relative to hcp Y (ferromagnetic in r²SCAN, unlike the real metal; the moments lower that metal by about 40 meV per Y atom), ferromagnetic fcc Ni, tetragonal In and diamond Ge.", "The relaxed crystal is itself among the listed phases, one built by analogy with a form of Nd₇Ni₅In₆Ge₃.", "No lower state came from starting with parallel or opposed spins."]}, "run_times": {"relaxation_and_ground_state": ["The learned potential PET-OMat, first guess at the structure, which DFT may not use (21 atoms): 8 s on 4 vCPUs (Intel Xeon).", "r²SCAN single point (21 atoms, 24 k-points, spin-polarised): 64 s on 4 vCPUs (AMD EPYC).", "r²SCAN single point, 11 runs: from 11 s (21 atoms, 160 k-points, light settings) to 90 s (42 atoms, 80 k-points, spin-polarised, light settings) on 16 vCPUs, summing to 5.7 min.", "r²SCAN relaxation, 2 runs (21 atoms, 5 steps): 34 s (144 k-points) and 37 s (300 k-points) on 16 vCPUs.", "r²SCAN single point with band energies (21 atoms, 160 k-points, bands at 86 k-points): 35 s on 16 vCPUs (AMD EPYC).", "Together these used 2.1 vCPU-hours."]}}